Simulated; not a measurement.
{"material": "amorphous Ge₂₆S₅₈Te₁₆", "nominal_atomic_percent": {"Ge": 26.0, "S": 58.0, "Te": 16.0}, "how_its_cells_were_made": "A learned potential (a NEP) cooled 6 melts of about 100 atoms (starting temperature 1200 K) at 0.7 K/ps, under 0.3 GPa, and another, PET-MAD, annealed them. VASP, in r²SCAN+rVV10 without spin, then relaxed each glass's atoms and volume at 0 K. The melts were cooled under a load, which was chosen to bring six trial glasses near their measured densities. So fast a quench leaves more disorder than a real glass has, and the composition may really crystallise or unmix.", "cells": 6, "density": {"method": "The volume that VASP's r²SCAN+rVV10 gave after the learned potential's quench.", "known_error": "It was about 4% under the measured density in 32 chalcogenide glasses and films.", "g_per_cm3": 3.28}, "thermal_conductivity": {"method": "Calculated by the harmonic theory of Allen and Feldman, in r²SCAN+rVV10 without spin, by our plane-wave PAW DFT code. That relaxed each cell's atoms again at its volume, to 0.003 eV/Å, and found its force constants by perturbation theory, at 300 eV and Γ. They were interpolated to 4×4×4 wavevectors, with the long-ranged forces of the Born charges. Those forces are left out in cell 1, where the filled and empty levels at that k-point, which may be a defect's, lie within 0.5 eV, and the levels there are smeared by 0.05 eV. A mode's diffusivity sums its couplings to the others by the heat flux, and we gave that sum's delta function a Gaussian's standard deviation of 0.53 to 0.56 meV, which is four spacings of the lower half of the modes. The modes have Bose–Einstein statistics, and the structure is frozen at every temperature. Anharmonicity, the long free paths of sound waves, any electrons' heat and a film's interfaces are left out.", "known_error": "It usually reads low, and it failed its check on changes. For about 35 chalcogenide glasses and films at room temperature, it gave a median of about 0.75 of the measured value, and 0.6 to 1.15 for eight in ten. Most bulk selenides read about 0.7, as did Ge₂Sb₂Te₅, the best-measured film, while one laboratory's films and two Te-rich glasses mostly read high. It followed the changes among bulk Ge–Ga–Se glasses, but among like tellurides it did worse than assuming none. Other temperatures are unchecked, and many such glasses soften or crystallise below 600 K.", "numerical_tests": "In tests on about ten chalcogenide cells, another k-point moved the value at 300 K by up to 4%, and the recommended 500 eV by about 1% at most. Leaving out the Born charges' forces lowered it by 2 to 6%. VASP's force constants, with our own sum, gave 7% more in one cell. Twice the atoms moved GeSe₂'s by −1 ± 3%.", "at_300_k_w_per_m_k": 0.17, "its_standard_error_over_the_cells": 0.004, "by_cell_at_300_k_w_per_m_k": {"1": 0.18, "2": 0.155, "3": 0.175, "4": 0.164, "5": 0.163, "6": 0.182}, "thermal_diffusivity_at_300_k_mm2_per_s": 0.134, "by_temperature_w_per_m_k": {"100 K": 0.137, "150 K": 0.153, "200 K": 0.161, "250 K": 0.167, "300 K": 0.17, "400 K": 0.173, "500 K": 0.175, "600 K": 0.176}}, "minimum_thermal_conductivity": {"method": "Cahill and Pohl's formula, for comparison, with the speeds of sound from Voigt's averages of VASP's r²SCAN+rVV10 elastic constants. For those a learned potential proposed how the ions follow a strain.", "known_error": "It reads high. For about 35 chalcogenides, the value at 300 K was a median 1.3 times the measured one, and 1.1 to 2.1 for eight in ten. Such cells' Young's moduli average about 14% under the measured ones, so the speeds are probably a little low.", "longitudinal_and_transverse_speeds_km_per_s": [2.49, 1.37], "at_300_k_w_per_m_k": 0.3, "at_high_temperature_w_per_m_k": 0.31}, "thermodynamics": {"method": "Our harmonic sums over the same r²SCAN+rVV10 modes of our DFT code, at constant volume.", "known_error": "They weren't checked against measurements. They leave out anharmonicity, expansion, the glass transition and the configurational entropy.", "heat_capacity_j_per_g_k": {"100 K": 0.238, "150 K": 0.303, "200 K": 0.345, "250 K": 0.37, "300 K": 0.386, "400 K": 0.404, "500 K": 0.413, "600 K": 0.418}, "vibrational_entropy_at_300_k_j_per_k_and_mole_of_atoms": 33.9, "zero_point_energy_mev_per_atom": 38.7}, "vibrations": {"method": "Our sums over the same harmonic r²SCAN+rVV10 modes and Allen–Feldman diffusivities of our DFT code, with the cells pooled. A participation ratio is 1 where all atoms share a mode's energy equally.", "known_error": "They weren't checked against measurements. In four cells of various glasses, VASP's wavenumbers agreed within about 5 cm⁻¹ (root mean square). So small a cell describes the lowest band poorly, and overstates a localised mode's participation ratio.", "columns": ["per cent of the modes", "their mean diffusivity in mm²/s", "per cent of the conductivity at 300 K", "their mean participation ratio at Γ", "per cent of the infrared intensity at Γ, by the Born charges of cells 2, 3, 4, 5 and 6"], "by_wavenumber_per_cm": {"0 to 50": [11.7, 0.348, 33.7, 0.3, 0.4], "50 to 100": [17.2, 0.211, 29.9, 0.39, 1.5], "100 to 150": [16.9, 0.121, 16.5, 0.36, 4.3], "150 to 200": [12.6, 0.068, 6.8, 0.24, 5.5], "200 to 250": [3.8, 0.031, 0.9, 0.13, 2.3], "250 to 300": [1.1, 0.013, 0.1, 0.03, 2.8], "300 to 350": [11.0, 0.027, 2.0, 0.11, 21.4], "350 to 400": [15.4, 0.074, 7.3, 0.23, 48.6], "400 to 450": [9.6, 0.047, 2.7, 0.17, 13.1], "450 to 500": [0.4, 0.0, 0.0, 0.02, 0.1], "500 to 550": [0.2, 0.0, 0.0, 0.02, 0.0]}}, "dielectric_response": {"method": "Perturbation theory in r²SCAN+rVV10 by our DFT code, on one shifted k-point, with the ions' part from the harmonic modes at Γ. One soft mode can dominate that part in a cell, so these are medians over cells 2, 3, 4, 5 and 6.", "known_error": "These weren't checked against measurements, and defect levels in a quenched cell's gap can inflate them. In 99 chalcogenide cells the electronic constant was a median 6% above that of a method in VASP, and the static one 9%.", "electronic_dielectric_constant": 5.4, "static_dielectric_constant": 7.67, "mean_born_charges_e": {"Ge": 2.57, "S": -1.29, "Te": 0.48}}, "run_times": ["r²SCAN+rVV10 relaxation, perturbation theory and Allen–Feldman sums in our DFT code (100 atoms): 649 s on 16 vCPUs (AMD EPYC).", "r²SCAN+rVV10 relaxation, perturbation theory with a field and Allen–Feldman sums in our DFT code, 5 runs (100 atoms): 680 to 764 s each on 16 vCPUs (AMD EPYC)."]}